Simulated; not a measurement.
{"formula": "Hf2FePt", "space_group": "P4/mmm", "property": "orbital make-up of the electronic states", "method": {"name": "r²SCAN, with Löwdin's projections of the states", "program": "our DFT code", "known_error": "In our tests on 61 crystals, our DFT code and VASP agreed within 0.05 eV on a centre and 1 point on a share nine times in ten, but another choice of orbitals often changes a share by 10 to 60% of itself, and typically moves a centre by 0.1 eV, or by 0.3 for an early metal's d and 0.7 for a metal's p."}, "notes": ["Our DFT code projects the states on free atoms' orbitals, made orthogonal by Löwdin's method, and our own script averages over energy, so counts and shares are approximate.", "A shell's centre is the mean energy of the middle 80% of its filled states, over all its element's atoms, and its marks are the means around their 10% and 90% points. Its count includes its share of the bonds, so a formally empty shell has one too.", "Energies are from the Fermi level, and states are counted down to −12 eV, or −17 for Hf 5d. A shell may have gaps between its marks, so its centre is a mean and needn't be a level. Weight in a distant band can pull a mark far out, and the centre too.", "Densities of states are of both spins, and are converged to about 5%, except beside narrow peaks and in dips. Those at the Fermi level are averaged over about 0.1 eV, so beside a steep edge they take in its tail.", "The rest of the states lies in shells that aren't named, such as most elements' outer s, or in no orbital, as between the atoms. Most metals' empty p shells aren't projected on, so their neighbours' counts and shares take in part of that weight.", "These states are calculated without spin–orbit coupling, which would split Hf 5d and Pt 5d.", "The remaining notes are on the crystal's structure and ground state.", "r²SCAN puts the magnetic metals Cr, Fe and Co too low in energy beside many of their compounds, so one that has been made can seem unstable, most of all where that element is among its competing phases.", "r²SCAN can give a metal moments that are too large, or that the real one lacks, and can choose the wrong order."], "structure": {"cell": {"a": 3.264, "c": 6.405}, "sites": [["Hf", "2g", 0, 0, 0.2379], ["Fe", "1c", 0.5, 0.5, 0], ["Pt", "1d", 0.5, 0.5, 0.5]], "relaxed_in": "r²SCAN", "starting_structure": "a calculated one from the Alexandria database"}, "values": {"filled_shells": {"Hf 5d": {"electrons_per_atom": 3.0, "centre_eV": -2.8, "lower_mark_eV": -5.4, "upper_mark_eV": -0.6}, "Fe 3d": {"electrons_per_atom": 6.9, "centre_eV": -1.83, "lower_mark_eV": -3.3, "upper_mark_eV": -0.6}, "Pt 5d": {"electrons_per_atom": 8.9, "centre_eV": -4.35, "lower_mark_eV": -5.6, "upper_mark_eV": -2.3}}, "states_at_the_fermi_level_per_eV_per_atom": 0.58, "mean_states_per_eV_per_atom_in_ranges_from_the_fermi_level": {"−1.5 to 0 eV": 0.8, "−0.3 to 0 eV": 0.57, "0 to 0.3 eV": 0.59, "0 to 1.5 eV": 0.76}, "shares_at_the_fermi_level_percent": {"Hf 5d": 49, "Fe 3d": 18, "Pt 5d": 11, "the rest": 22}, "states_at_the_fermi_level_per_eV_per_atom_of_its_element": {"Hf 5d": 0.57, "Fe 3d": 0.43, "Pt 5d": 0.25}}, "ground_state": {"method": "r²SCAN", "program": "our DFT code", "energy_above_hull_meV_per_atom": 86, "magnetic_order": "ferromagnetic"}, "notes_on_the_results": {"notes": ["Within 1.5 eV of the Fermi level the density of states, per eV and atom and averaged over about 0.1 eV, is highest (1.05) at −1.00 eV. Within 1.5 eV of the Fermi level it is lowest (0.57) at −0.20 eV."]}, "run_times": {"this_property": ["Our DFT code, r²SCAN single point with density of states (4 atoms, 726 k-points, 4,000-point k-mesh for the density of states, spin-polarised): 1.7 min on 4 vCPUs (Intel Xeon)."]}}